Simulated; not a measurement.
{"material": "amorphous La₀.₈Sr₀.₂O₁.₄ on GaN", "family": "amorphous insulators on GaN and silicon carbide", "design": {"channel": "GaN", "host": "La", "guest": "Sr", "share": 0.2, "nitrogen": 0}, "what": "one periodic stack of amorphous La₀.₈Sr₀.₂O₁.₄ and GaN(0001), with two interfaces", "formula": "Ga120La32Sr8H18N120O65", "method": "Quenched from the melt with the learned potential PET-MAD, and partly relaxed in r²SCAN with the channel's inner planes held. The barriers use this stack's line-up, HSE06 edges for the channel, and dielectric-dependent PBE0 edges for the vibrating glass. The channel is two mirrored halves, whose backs are capped with hydrogen and face each other across a gap.", "check_against_measurements": {"summary": "Barriers for holes were compared with 18 photoemission values from three groups, mostly of simple oxides on GaN. A change of insulator within one group's values was 0.63 eV off, against 1.03 eV for predicting no change, but among the metal oxides alone it was hardly better than predicting no change. Barriers for electrons failed the same check (1.6 eV off, no better than no change), and oxynitrides, the interface's own dipole and the other properties are unchecked.", "properties": {"barrier for holes": {"bar": "missed, with an error in a change of 0.63 eV, where 0.5 was allowed and predicting no change gives 1.03", "least_change_taken_as_resolved": "0.65 eV"}}, "failed": {"barrier for electrons": "an error in a change of 1.63 eV, against a bar of 0.50 and 1.60 for predicting no change"}}, "known_limit": "Against 12 measured cases on GaN and SiC, ten of this method's conduction edges were within about 0.8 eV, as often high as low. MgO's was about 3 eV too low, and that of an oxide of Al and Ti 1.5 eV too high. So a change in the barrier for electrons between insulators was no better than predicting none.", "caveats": ["By our own rule, a cell is partly crystallised if its cations' strongest Bragg peak is over half a perfect crystal's. Glassy ones have 0.15 to 0.4 of it, and some lie between.", "The hybrid's gaps of these glasses can miss those of real films by about 2 eV either way. Silica's is 9.9 eV against a measured 8.9 (Afanas'ev and Stesmans, 2000), and MgO's barriers on GaN are 2.3 eV for holes and 0.1 for electrons, against a measured 1.2 and 2.8 (Supardan and colleagues, 2019)."], "against_photoemission": "This very pair wasn't compared. In the check's La₂O₃ on GaN, the barrier for holes is 0.97 eV below one group's measured value. This design may miss by another amount.", "quench_ps": 13.8, "partly_crystallised": false, "strongest_bragg_peak_of_the_cations": 0.314, "barriers_ev": {"electrons": 1.277, "holes": 0.5}, "r2scan_gap_at_one_k_point_ev": 1.781, "largest_force_left_ev_angstrom": 0.079, "structure_from_learned_potential": {"lattice_angstrom": [[9.567, 5.524, 0.0], [-9.567, 5.524, 0.0], [0.0, 0.0, 49.014]], "sites_fractional": [["Ga", 0.0017, 0.5003, 0.5624], ["Ga", 0.1674, 0.83, 0.5735], ["Ga", 0.9967, 0.007, 0.5736], ["Ga", 0.158, 0.3331, 0.573], ["Ga", 0.339, 0.6644, 0.5735], ["Ga", 0.3228, 0.16, 0.5735], ["Ga", 0.5, 0.493, 0.5748], ["Ga", 0.663, 0.8283, 0.574], ["Ga", 0.4993, 1.0, 0.5743], ["Ga", 0.6778, 0.3387, 0.5721], ["Ga", 0.8395, 0.6745, 0.5723], ["Ga", 0.829, 0.163, 0.5633], ["N", 0.1718, 0.6656, 0.5591], ["N", 0.3322, 0.9974, 0.5601], ["N", 0.1632, 0.1703, 0.5595], ["N", 0.3337, 0.495, 0.5603], ["N", 0.5011, 0.8348, 0.56], ["N", 0.5009, 0.3269, 0.5611], ["N", 0.6652, 0.6625, 0.5604], ["N", 0.8276, 0.9954, 0.5585], ["N", 0.6637, 0.1662, 0.5587], ["N", 0.8371, 0.5067, 0.5578], ["N", 0.0052, 0.8416, 0.5599], ["N", 0.9947, 0.3302, 0.5564], ["Ga", 0.1709, 0.6703, 0.5184], ["Ga", 0.3335, 0.0002, 0.5201], ["Ga", 0.1665, 0.1669, 0.5197], ["Ga", 0.3342, 0.4995, 0.5202], ["Ga", 0.5008, 0.8341, 0.5201], ["Ga", 0.4989, 0.3325, 0.5204], ["Ga", 0.6656, 0.6656, 0.5201], ["Ga", 0.8327, 0.9962, 0.5184], ["Ga", 0.6633, 0.166, 0.5184], ["Ga", 0.8311, 0.501, 0.5178], ["Ga", 0.0014, 0.835, 0.5199], ["Ga", 0.0015, 0.3325, 0.5165], ["N", 0.0, 0.5, 0.5064], ["N", 0.1667, 0.8333, 0.5064], ["N", 0.0, 0.0, 0.5064], ["N", 0.1667, 0.3333, 0.5064], ["N", 0.3333, 0.6667, 0.5064], ["N", 0.3333, 0.1667, 0.5064], ["N", 0.5, 0.5, 0.5064], ["N", 0.6667, 0.8333, 0.5064], ["N", 0.5, 0.0, 0.5064], ["N", 0.6667, 0.3333, 0.5064], ["N", 0.8333, 0.6667, 0.5064], ["N", 0.8333, 0.1667, 0.5064], ["Ga", 0.0, 0.5, 0.4665], ["Ga", 0.1667, 0.8333, 0.4665], ["Ga", 0.0, 0.0, 0.4665], ["Ga", 0.1667, 0.3333, 0.4665], ["Ga", 0.3333, 0.6667, 0.4665], ["Ga", 0.3333, 0.1667, 0.4665], ["Ga", 0.5, 0.5, 0.4665], ["Ga", 0.6667, 0.8333, 0.4665], ["Ga", 0.5, 0.0, 0.4665], ["Ga", 0.6667, 0.3333, 0.4665], ["Ga", 0.8333, 0.6667, 0.4665], ["Ga", 0.8333, 0.1667, 0.4665], ["N", 0.1667, 0.6667, 0.4534], ["N", 0.3333, 1.0, 0.4534], ["N", 0.1667, 0.1667, 0.4534], ["N", 0.3333, 0.5, 0.4534], ["N", 0.5, 0.8333, 0.4534], ["N", 0.5, 0.3333, 0.4534], ["N", 0.6667, 0.6667, 0.4534], ["N", 0.8333, 1.0, 0.4534], ["N", 0.6667, 0.1667, 0.4534], ["N", 0.8333, 0.5, 0.4534], ["N", 0.0, 0.8333, 0.4534], ["N", 1.0, 0.3333, 0.4534], ["Ga", 0.1667, 0.6667, 0.4135], ["Ga", 0.3333, 1.0, 0.4135], ["Ga", 0.1667, 0.1667, 0.4135], ["Ga", 0.3333, 0.5, 0.4135], ["Ga", 0.5, 0.8333, 0.4135], ["Ga", 0.5, 0.3333, 0.4135], ["Ga", 0.6667, 0.6667, 0.4135], ["Ga", 0.8333, 1.0, 0.4135], ["Ga", 0.6667, 0.1667, 0.4135], ["Ga", 0.8333, 0.5, 0.4135], ["Ga", 0.0, 0.8333, 0.4135], ["Ga", 1.0, 0.3333, 0.4135], ["N", 0.0, 0.5, 0.4004], ["N", 0.1667, 0.8333, 0.4004], ["N", 0.0, 0.0, 0.4004], ["N", 0.1667, 0.3333, 0.4004], ["N", 0.3333, 0.6667, 0.4004], ["N", 0.3333, 0.1667, 0.4004], ["N", 0.5, 0.5, 0.4004], ["N", 0.6667, 0.8333, 0.4004], ["N", 0.5, 0.0, 0.4004], ["N", 0.6667, 0.3333, 0.4004], ["N", 0.8333, 0.6667, 0.4004], ["N", 0.8333, 0.1667, 0.4004], ["Ga", 0.0, 0.5, 0.3605], ["Ga", 0.1667, 0.8333, 0.3605], ["Ga", 0.0, 0.0, 0.3605], ["Ga", 0.1667, 0.3333, 0.3605], ["Ga", 0.3333, 0.6667, 0.3605], ["Ga", 0.3333, 0.1667, 0.3605], ["Ga", 0.5, 0.5, 0.3605], ["Ga", 0.6667, 0.8333, 0.3605], ["Ga", 0.5, 0.0, 0.3605], ["Ga", 0.6667, 0.3333, 0.3605], ["Ga", 0.8333, 0.6667, 0.3605], ["Ga", 0.8333, 0.1667, 0.3605], ["N", 0.1667, 0.6667, 0.3474], ["N", 0.3333, 1.0, 0.3474], ["N", 0.1667, 0.1667, 0.3474], ["N", 0.3333, 0.5, 0.3474], ["N", 0.5, 0.8333, 0.3474], ["N", 0.5, 0.3333, 0.3474], ["N", 0.6667, 0.6667, 0.3474], ["N", 0.8333, 1.0, 0.3474], ["N", 0.6667, 0.1667, 0.3474], ["N", 0.8333, 0.5, 0.3474], ["N", 0.0, 0.8333, 0.3474], ["N", 1.0, 0.3333, 0.3474], ["H", 0.3333, 1.0, 0.3266], ["H", 0.1667, 0.1667, 0.3266], ["H", 0.3333, 0.5, 0.3266], ["H", 0.5, 0.8333, 0.3266], ["H", 0.6667, 0.6667, 0.3266], ["H", 0.6667, 0.1667, 0.3266], ["H", 0.8333, 0.5, 0.3266], ["H", 0.0, 0.8333, 0.3266], ["H", 1.0, 0.3333, 0.3266], ["Ga", 0.0021, 0.5074, 0.0002], ["Ga", 0.1682, 0.835, 0.9982], ["Ga", 0.9926, 0.9907, 0.9968], ["Ga", 0.182, 0.3326, 0.9991], ["Ga", 0.3306, 0.6629, 0.9996], ["Ga", 0.3452, 0.1663, 0.0005], ["Ga", 0.5246, 0.5028, 0.0037], ["Ga", 0.6585, 0.8282, 0.9977], ["Ga", 0.5071, 0.002, 0.9977], ["Ga", 0.6696, 0.338, 0.0104], ["Ga", 0.813, 0.6498, 0.0005], ["Ga", 0.8441, 0.179, 0.9962], ["N", 0.1687, 0.6699, 0.0132], ["N", 0.3385, 0.9978, 0.0126], ["N", 0.1675, 0.1575, 0.0112], ["N", 0.3476, 0.5009, 0.0121], ["N", 0.4972, 0.8325, 0.0122], ["N", 0.5, 0.3305, 0.0168], ["N", 0.6706, 0.6782, 0.0161], ["N", 0.8305, 0.0027, 0.0098], ["N", 0.674, 0.1706, 0.0125], ["N", 0.8377, 0.502, 0.0157], ["N", 0.991, 0.8229, 0.0104], ["N", 0.0131, 0.3405, 0.0112], ["Ga", 0.1676, 0.668, 0.0528], ["Ga", 0.3341, 0.999, 0.0525], ["Ga", 0.1661, 0.1648, 0.0521], ["Ga", 0.3347, 0.5006, 0.0527], ["Ga", 0.4998, 0.8329, 0.0522], ["Ga", 0.4974, 0.3325, 0.0558], ["Ga", 0.6678, 0.6694, 0.0546], ["Ga", 0.8328, 0.9999, 0.0513], ["Ga", 0.6674, 0.1634, 0.0534], ["Ga", 0.8368, 0.5032, 0.0551], ["Ga", 0.9992, 0.8325, 0.0517], ["Ga", 0.0016, 0.334, 0.052], ["N", 0.0, 0.5, 0.066], ["N", 0.1667, 0.8333, 0.066], ["N", 0.0, 0.0, 0.066], ["N", 0.1667, 0.3333, 0.066], ["N", 0.3333, 0.6667, 0.066], ["N", 0.3333, 0.1667, 0.066], ["N", 0.5, 0.5, 0.066], ["N", 0.6667, 0.8333, 0.066], ["N", 0.5, 0.0, 0.066], ["N", 0.6667, 0.3333, 0.066], ["N", 0.8333, 0.6667, 0.066], ["N", 0.8333, 0.1667, 0.066], ["Ga", 0.0, 0.5, 0.106], ["Ga", 0.1667, 0.8333, 0.106], ["Ga", 0.0, 0.0, 0.106], ["Ga", 0.1667, 0.3333, 0.106], ["Ga", 0.3333, 0.6667, 0.106], ["Ga", 0.3333, 0.1667, 0.106], ["Ga", 0.5, 0.5, 0.106], ["Ga", 0.6667, 0.8333, 0.106], ["Ga", 0.5, 0.0, 0.106], ["Ga", 0.6667, 0.3333, 0.106], ["Ga", 0.8333, 0.6667, 0.106], ["Ga", 0.8333, 0.1667, 0.106], ["N", 0.1667, 0.6667, 0.119], ["N", 0.3333, 1.0, 0.119], ["N", 0.1667, 0.1667, 0.119], ["N", 0.3333, 0.5, 0.119], ["N", 0.5, 0.8333, 0.119], ["N", 0.5, 0.3333, 0.119], ["N", 0.6667, 0.6667, 0.119], ["N", 0.8333, 1.0, 0.119], ["N", 0.6667, 0.1667, 0.119], ["N", 0.8333, 0.5, 0.119], ["N", 0.0, 0.8333, 0.119], ["N", 1.0, 0.3333, 0.119], ["Ga", 0.1667, 0.6667, 0.159], ["Ga", 0.3333, 1.0, 0.159], ["Ga", 0.1667, 0.1667, 0.159], ["Ga", 0.3333, 0.5, 0.159], ["Ga", 0.5, 0.8333, 0.159], ["Ga", 0.5, 0.3333, 0.159], ["Ga", 0.6667, 0.6667, 0.159], ["Ga", 0.8333, 1.0, 0.159], ["Ga", 0.6667, 0.1667, 0.159], ["Ga", 0.8333, 0.5, 0.159], ["Ga", 0.0, 0.8333, 0.159], ["Ga", 1.0, 0.3333, 0.159], ["N", 0.0, 0.5, 0.172], ["N", 0.1667, 0.8333, 0.172], ["N", 0.0, 0.0, 0.172], ["N", 0.1667, 0.3333, 0.172], ["N", 0.3333, 0.6667, 0.172], ["N", 0.3333, 0.1667, 0.172], ["N", 0.5, 0.5, 0.172], ["N", 0.6667, 0.8333, 0.172], ["N", 0.5, 0.0, 0.172], ["N", 0.6667, 0.3333, 0.172], ["N", 0.8333, 0.6667, 0.172], ["N", 0.8333, 0.1667, 0.172], ["Ga", 0.0, 0.5, 0.212], ["Ga", 0.1667, 0.8333, 0.212], ["Ga", 0.0, 0.0, 0.212], ["Ga", 0.1667, 0.3333, 0.212], ["Ga", 0.3333, 0.6667, 0.212], ["Ga", 0.3333, 0.1667, 0.212], ["Ga", 0.5, 0.5, 0.212], ["Ga", 0.6667, 0.8333, 0.212], ["Ga", 0.5, 0.0, 0.212], ["Ga", 0.6667, 0.3333, 0.212], ["Ga", 0.8333, 0.6667, 0.212], ["Ga", 0.8333, 0.1667, 0.212], ["N", 0.1667, 0.6667, 0.225], ["N", 0.3333, 1.0, 0.225], ["N", 0.1667, 0.1667, 0.225], ["N", 0.3333, 0.5, 0.225], ["N", 0.5, 0.8333, 0.225], ["N", 0.5, 0.3333, 0.225], ["N", 0.6667, 0.6667, 0.225], ["N", 0.8333, 1.0, 0.225], ["N", 0.6667, 0.1667, 0.225], ["N", 0.8333, 0.5, 0.225], ["N", 0.0, 0.8333, 0.225], ["N", 1.0, 0.3333, 0.225], ["H", 0.3333, 1.0, 0.2458], ["H", 0.1667, 0.1667, 0.2458], ["H", 0.3333, 0.5, 0.2458], ["H", 0.5, 0.8333, 0.2458], ["H", 0.6667, 0.6667, 0.2458], ["H", 0.6667, 0.1667, 0.2458], ["H", 0.8333, 0.5, 0.2458], ["H", 0.0, 0.8333, 0.2458], ["H", 1.0, 0.3333, 0.2458], ["O", 0.2543, 0.9924, 0.7809], ["O", 0.0244, 0.5448, 0.9063], ["O", 0.6627, 0.5224, 0.9739], ["La", 0.3559, 0.8231, 0.6409], ["O", 0.2946, 0.1386, 0.611], ["O", 0.0047, 0.957, 0.8379], ["La", 0.8945, 0.558, 0.7604], ["O", 0.1752, 0.857, 0.961], ["O", 0.4689, 0.4229, 0.9103], ["La", 0.2057, 0.1312, 0.9408], ["Sr", 0.4915, 0.0936, 0.8726], ["La", 0.6998, 0.6559, 0.638], ["O", 0.7497, 0.5807, 0.7943], ["O", 0.2973, 0.6288, 0.9625], ["La", 0.1413, 0.1361, 0.7607], ["O", 0.1223, 0.324, 0.7434], ["O", 0.4993, 0.2496, 0.8121], ["O", 0.2243, 0.3387, 0.9617], ["O", 0.7835, 0.0288, 0.7199], ["La", 0.5819, 0.7825, 0.8641], ["O", 0.9092, 0.6836, 0.723], ["O", 0.1012, 0.0142, 0.7182], ["O", 0.9846, 0.9852, 0.9586], ["O", 0.7154, 0.3102, 0.7628], ["O", 0.094, 0.2008, 0.908], ["Sr", 0.7825, 0.994, 0.9381], ["La", 0.853, 0.8678, 0.7101], ["O", 0.7975, 0.9697, 0.8774], ["La", 0.2777, 0.367, 0.8792], ["O", 0.849, 0.5952, 0.6613], ["O", 0.5261, 0.9409, 0.7686], ["O", 0.8969, 0.024, 0.7765], ["O", 0.611, 0.7185, 0.729], ["O", 0.7285, 0.3534, 0.6083], ["Sr", 0.8812, 0.3241, 0.8788], ["O", 0.1741, 0.5803, 0.6551], ["La", 0.5092, 0.4724, 0.8081], ["Sr", 0.6435, 0.2659, 0.9487], ["La", 0.656, 0.8315, 0.7745], ["La", 0.151, 0.435, 0.8098], ["O", 0.285, 0.1561, 0.8704], ["O", 0.0653, 0.3117, 0.8494], ["O", 0.2642, 0.3638, 0.6804], ["O", 0.8381, 0.4916, 0.8502], ["O", 0.2964, 0.5522, 0.9071], ["O", 0.447, 0.8645, 0.8879], ["Sr", 0.3619, 0.8423, 0.9379], ["La", 0.2517, 0.0916, 0.8256], ["O", 0.5317, 0.5396, 0.853], ["O", 0.2493, 0.8755, 0.8381], ["La", 0.9811, 0.7046, 0.9338], ["O", 0.1071, 0.3588, 0.6072], ["O", 0.6246, 0.7808, 0.9608], ["O", 0.0813, 0.6316, 0.7921], ["La", 0.7398, 0.3281, 0.8145], ["Sr", 0.9514, 0.7144, 0.8257], ["La", 0.9591, 0.5178, 0.6318], ["La", 0.8683, 0.2115, 0.7511], ["O", 0.2888, 0.6532, 0.716], ["O", 0.4105, 0.0396, 0.7181], ["O", 0.9756, 0.0297, 0.6098], ["La", 0.7687, 0.0124, 0.64], ["O", 0.5021, 0.4714, 0.6128], ["Sr", 0.1751, 0.8306, 0.7117], ["O", 0.4034, 0.2013, 0.9645], ["La", 0.4548, 0.5522, 0.9444], ["O", 0.9297, 0.4258, 0.7252], ["O", 0.6782, 0.8268, 0.6113], ["O", 0.6547, 0.8582, 0.8216], ["O", 0.2494, 0.9576, 0.6656], ["O", 0.5485, 0.0214, 0.9609], ["La", 0.3865, 0.5196, 0.7356], ["O", 0.8858, 0.3622, 0.6672], ["O", 0.4324, 0.5981, 0.7799], ["O", 0.2502, 0.2894, 0.8028], ["La", 0.8673, 0.0799, 0.8289], ["O", 0.1458, 0.8559, 0.9027], ["La", 0.3242, 0.1824, 0.6958], ["La", 0.7672, 0.4344, 0.6948], ["O", 0.5454, 0.3182, 0.6725], ["O", 0.8668, 0.682, 0.6092], ["La", 0.0077, 0.964, 0.8843], ["La", 0.2152, 0.7055, 0.8765], ["La", 0.0801, 0.9305, 0.6339], ["O", 0.1641, 0.8008, 0.6106], ["O", 0.9167, 0.2815, 0.7981], ["La", 0.2878, 0.4535, 0.6352], ["O", 0.5709, 0.8969, 0.663], ["O", 0.8604, 0.2176, 0.9588], ["O", 0.5172, 0.0232, 0.6116], ["O", 0.9741, 0.5284, 0.9638], ["La", 0.4761, 0.1355, 0.7606], ["La", 0.1073, 0.444, 0.6966], ["La", 0.5146, 0.2299, 0.6298], ["O", 0.7093, 0.1583, 0.8442], ["La", 0.3131, 0.8018, 0.8009], ["O", 0.6642, 0.2855, 0.9005], ["La", 0.0866, 0.4279, 0.9401], ["La", 0.6755, 0.4958, 0.8845], ["O", 0.3809, 0.2849, 0.7397], ["Sr", 0.5271, 0.8923, 0.7126], ["O", 0.3573, 0.6627, 0.6102], ["O", 0.8511, 0.8798, 0.6616], ["O", 0.8282, 0.7225, 0.8991], ["O", 0.299, 0.6408, 0.8367]]}, "structure_after_r2scan": {"lattice_angstrom": [[9.567, 5.524, 0.0], [-9.567, 5.524, 0.0], [0.0, 0.0, 49.014]], "sites_fractional": [["Ga", 0.0019, 0.4995, 0.5636], ["Ga", 0.165, 0.8301, 0.5738], ["Ga", 0.9945, 0.0074, 0.5739], ["Ga", 0.1559, 0.3337, 0.5733], ["Ga", 0.3369, 0.6648, 0.5742], ["Ga", 0.3205, 0.1592, 0.5739], ["Ga", 0.4962, 0.4918, 0.5752], ["Ga", 0.661, 0.8278, 0.5742], ["Ga", 0.4982, 0.9992, 0.5752], ["Ga", 0.6743, 0.3379, 0.5725], ["Ga", 0.8374, 0.6738, 0.5725], ["Ga", 0.8286, 0.163, 0.5647], ["N", 0.1702, 0.666, 0.5591], ["N", 0.3313, 0.9971, 0.5603], ["N", 0.1617, 0.1708, 0.5596], ["N", 0.3316, 0.4956, 0.5604], ["N", 0.4992, 0.8345, 0.5602], ["N", 0.4985, 0.3266, 0.561], ["N", 0.6629, 0.6615, 0.5604], ["N", 0.8255, 0.9949, 0.5585], ["N", 0.663, 0.1659, 0.5591], ["N", 0.8366, 0.5057, 0.5583], ["N", 0.0031, 0.8417, 0.5599], ["N", 0.9932, 0.3294, 0.5562], ["Ga", 0.1706, 0.67, 0.5189], ["Ga", 0.3335, 0.0, 0.5205], ["Ga", 0.1664, 0.1672, 0.5201], ["Ga", 0.334, 0.4997, 0.5205], ["Ga", 0.5004, 0.8342, 0.5205], ["Ga", 0.4985, 0.3324, 0.5207], ["Ga", 0.6652, 0.6654, 0.5204], ["Ga", 0.8324, 0.9967, 0.5187], ["Ga", 0.6634, 0.1658, 0.519], ["Ga", 0.8315, 0.501, 0.5184], ["Ga", 0.0011, 0.8351, 0.5202], ["Ga", 0.001, 0.3323, 0.5168], ["N", 0.0, 0.5, 0.5064], ["N", 0.1667, 0.8333, 0.5064], ["N", 0.0, 0.0, 0.5064], ["N", 0.1667, 0.3333, 0.5064], ["N", 0.3333, 0.6667, 0.5064], ["N", 0.3333, 0.1667, 0.5064], ["N", 0.5, 0.5, 0.5064], ["N", 0.6667, 0.8333, 0.5064], ["N", 0.5, 0.0, 0.5064], ["N", 0.6667, 0.3333, 0.5064], ["N", 0.8333, 0.6667, 0.5064], ["N", 0.8333, 0.1667, 0.5064], ["Ga", 0.0, 0.5, 0.4665], ["Ga", 0.1667, 0.8333, 0.4665], ["Ga", 0.0, 0.0, 0.4665], ["Ga", 0.1667, 0.3333, 0.4665], ["Ga", 0.3333, 0.6667, 0.4665], ["Ga", 0.3333, 0.1667, 0.4665], ["Ga", 0.5, 0.5, 0.4665], ["Ga", 0.6667, 0.8333, 0.4665], ["Ga", 0.5, 0.0, 0.4665], ["Ga", 0.6667, 0.3333, 0.4665], ["Ga", 0.8333, 0.6667, 0.4665], ["Ga", 0.8333, 0.1667, 0.4665], ["N", 0.1667, 0.6667, 0.4534], ["N", 0.3333, 1.0, 0.4534], ["N", 0.1667, 0.1667, 0.4534], ["N", 0.3333, 0.5, 0.4534], ["N", 0.5, 0.8333, 0.4534], ["N", 0.5, 0.3333, 0.4534], ["N", 0.6667, 0.6667, 0.4534], ["N", 0.8333, 1.0, 0.4534], ["N", 0.6667, 0.1667, 0.4534], ["N", 0.8333, 0.5, 0.4534], ["N", 0.0, 0.8333, 0.4534], ["N", 1.0, 0.3333, 0.4534], ["Ga", 0.1667, 0.6667, 0.4135], ["Ga", 0.3333, 1.0, 0.4135], ["Ga", 0.1667, 0.1667, 0.4135], ["Ga", 0.3333, 0.5, 0.4135], ["Ga", 0.5, 0.8333, 0.4135], ["Ga", 0.5, 0.3333, 0.4135], ["Ga", 0.6667, 0.6667, 0.4135], ["Ga", 0.8333, 1.0, 0.4135], ["Ga", 0.6667, 0.1667, 0.4135], ["Ga", 0.8333, 0.5, 0.4135], ["Ga", 0.0, 0.8333, 0.4135], ["Ga", 1.0, 0.3333, 0.4135], ["N", 0.0, 0.5, 0.4004], ["N", 0.1667, 0.8333, 0.4004], ["N", 0.0, 0.0, 0.4004], ["N", 0.1667, 0.3333, 0.4004], ["N", 0.3333, 0.6667, 0.4004], ["N", 0.3333, 0.1667, 0.4004], ["N", 0.5, 0.5, 0.4004], ["N", 0.6667, 0.8333, 0.4004], ["N", 0.5, 0.0, 0.4004], ["N", 0.6667, 0.3333, 0.4004], ["N", 0.8333, 0.6667, 0.4004], ["N", 0.8333, 0.1667, 0.4004], ["Ga", 0.0, 0.5, 0.3605], ["Ga", 0.1667, 0.8333, 0.3605], ["Ga", 0.0, 0.0, 0.3605], ["Ga", 0.1667, 0.3333, 0.3605], ["Ga", 0.3333, 0.6667, 0.3605], ["Ga", 0.3333, 0.1667, 0.3605], ["Ga", 0.5, 0.5, 0.3605], ["Ga", 0.6667, 0.8333, 0.3605], ["Ga", 0.5, 0.0, 0.3605], ["Ga", 0.6667, 0.3333, 0.3605], ["Ga", 0.8333, 0.6667, 0.3605], ["Ga", 0.8333, 0.1667, 0.3605], ["N", 0.1667, 0.6667, 0.3474], ["N", 0.3333, 1.0, 0.3474], ["N", 0.1667, 0.1667, 0.3474], ["N", 0.3333, 0.5, 0.3474], ["N", 0.5, 0.8333, 0.3474], ["N", 0.5, 0.3333, 0.3474], ["N", 0.6667, 0.6667, 0.3474], ["N", 0.8333, 1.0, 0.3474], ["N", 0.6667, 0.1667, 0.3474], ["N", 0.8333, 0.5, 0.3474], ["N", 0.0, 0.8333, 0.3474], ["N", 1.0, 0.3333, 0.3474], ["H", 0.3333, 1.0, 0.3266], ["H", 0.1667, 0.1667, 0.3266], ["H", 0.3333, 0.5, 0.3266], ["H", 0.5, 0.8333, 0.3266], ["H", 0.6667, 0.6667, 0.3266], ["H", 0.6667, 0.1667, 0.3266], ["H", 0.8333, 0.5, 0.3266], ["H", 0.0, 0.8333, 0.3266], ["H", 1.0, 0.3333, 0.3266], ["Ga", 0.9997, 0.5062, 0.0009], ["Ga", 0.1652, 0.8316, 0.998], ["Ga", 0.9969, 0.9969, 0.9954], ["Ga", 0.1826, 0.3335, 0.9997], ["Ga", 0.331, 0.6648, 0.9995], ["Ga", 0.3398, 0.1621, 0.9999], ["Ga", 0.5175, 0.4989, 0.0043], ["Ga", 0.6601, 0.8278, 0.998], ["Ga", 0.5063, 0.0021, 0.9979], ["Ga", 0.6685, 0.3527, 0.0053], ["Ga", 0.8182, 0.6511, 0.002], ["Ga", 0.8396, 0.1789, 0.997], ["N", 0.1681, 0.6684, 0.0134], ["N", 0.3353, 0.9947, 0.0125], ["N", 0.1672, 0.1591, 0.0117], ["N", 0.3459, 0.5032, 0.0127], ["N", 0.4989, 0.8331, 0.0125], ["N", 0.4935, 0.3265, 0.0167], ["N", 0.6691, 0.6737, 0.0155], ["N", 0.8309, 0.003, 0.0098], ["N", 0.6712, 0.1785, 0.0115], ["N", 0.8397, 0.5034, 0.017], ["N", 0.9919, 0.8275, 0.0105], ["N", 0.0125, 0.3397, 0.0114], ["Ga", 0.1671, 0.6677, 0.0527], ["Ga", 0.3338, 0.9986, 0.0521], ["Ga", 0.1663, 0.1648, 0.0519], ["Ga", 0.3345, 0.5009, 0.0528], ["Ga", 0.4999, 0.8333, 0.0521], ["Ga", 0.4979, 0.3316, 0.0552], ["Ga", 0.6676, 0.669, 0.0544], ["Ga", 0.8332, 0.0003, 0.0509], ["Ga", 0.6672, 0.167, 0.0522], ["Ga", 0.8351, 0.5011, 0.0553], ["Ga", 0.9993, 0.8332, 0.0515], ["Ga", 0.0016, 0.3339, 0.0519], ["N", 0.0, 0.5, 0.066], ["N", 0.1667, 0.8333, 0.066], ["N", 0.0, 0.0, 0.066], ["N", 0.1667, 0.3333, 0.066], ["N", 0.3333, 0.6667, 0.066], ["N", 0.3333, 0.1667, 0.066], ["N", 0.5, 0.5, 0.066], ["N", 0.6667, 0.8333, 0.066], ["N", 0.5, 0.0, 0.066], ["N", 0.6667, 0.3333, 0.066], ["N", 0.8333, 0.6667, 0.066], ["N", 0.8333, 0.1667, 0.066], ["Ga", 0.0, 0.5, 0.106], ["Ga", 0.1667, 0.8333, 0.106], ["Ga", 0.0, 0.0, 0.106], ["Ga", 0.1667, 0.3333, 0.106], ["Ga", 0.3333, 0.6667, 0.106], ["Ga", 0.3333, 0.1667, 0.106], ["Ga", 0.5, 0.5, 0.106], ["Ga", 0.6667, 0.8333, 0.106], ["Ga", 0.5, 0.0, 0.106], ["Ga", 0.6667, 0.3333, 0.106], ["Ga", 0.8333, 0.6667, 0.106], ["Ga", 0.8333, 0.1667, 0.106], ["N", 0.1667, 0.6667, 0.119], ["N", 0.3333, 1.0, 0.119], ["N", 0.1667, 0.1667, 0.119], ["N", 0.3333, 0.5, 0.119], ["N", 0.5, 0.8333, 0.119], ["N", 0.5, 0.3333, 0.119], ["N", 0.6667, 0.6667, 0.119], ["N", 0.8333, 1.0, 0.119], ["N", 0.6667, 0.1667, 0.119], ["N", 0.8333, 0.5, 0.119], ["N", 0.0, 0.8333, 0.119], ["N", 1.0, 0.3333, 0.119], ["Ga", 0.1667, 0.6667, 0.159], ["Ga", 0.3333, 1.0, 0.159], ["Ga", 0.1667, 0.1667, 0.159], ["Ga", 0.3333, 0.5, 0.159], ["Ga", 0.5, 0.8333, 0.159], ["Ga", 0.5, 0.3333, 0.159], ["Ga", 0.6667, 0.6667, 0.159], ["Ga", 0.8333, 1.0, 0.159], ["Ga", 0.6667, 0.1667, 0.159], ["Ga", 0.8333, 0.5, 0.159], ["Ga", 0.0, 0.8333, 0.159], ["Ga", 1.0, 0.3333, 0.159], ["N", 0.0, 0.5, 0.172], ["N", 0.1667, 0.8333, 0.172], ["N", 0.0, 0.0, 0.172], ["N", 0.1667, 0.3333, 0.172], ["N", 0.3333, 0.6667, 0.172], ["N", 0.3333, 0.1667, 0.172], ["N", 0.5, 0.5, 0.172], ["N", 0.6667, 0.8333, 0.172], ["N", 0.5, 0.0, 0.172], ["N", 0.6667, 0.3333, 0.172], ["N", 0.8333, 0.6667, 0.172], ["N", 0.8333, 0.1667, 0.172], ["Ga", 0.0, 0.5, 0.212], ["Ga", 0.1667, 0.8333, 0.212], ["Ga", 0.0, 0.0, 0.212], ["Ga", 0.1667, 0.3333, 0.212], ["Ga", 0.3333, 0.6667, 0.212], ["Ga", 0.3333, 0.1667, 0.212], ["Ga", 0.5, 0.5, 0.212], ["Ga", 0.6667, 0.8333, 0.212], ["Ga", 0.5, 0.0, 0.212], ["Ga", 0.6667, 0.3333, 0.212], ["Ga", 0.8333, 0.6667, 0.212], ["Ga", 0.8333, 0.1667, 0.212], ["N", 0.1667, 0.6667, 0.225], ["N", 0.3333, 1.0, 0.225], ["N", 0.1667, 0.1667, 0.225], ["N", 0.3333, 0.5, 0.225], ["N", 0.5, 0.8333, 0.225], ["N", 0.5, 0.3333, 0.225], ["N", 0.6667, 0.6667, 0.225], ["N", 0.8333, 1.0, 0.225], ["N", 0.6667, 0.1667, 0.225], ["N", 0.8333, 0.5, 0.225], ["N", 0.0, 0.8333, 0.225], ["N", 1.0, 0.3333, 0.225], ["H", 0.3333, 1.0, 0.2458], ["H", 0.1667, 0.1667, 0.2458], ["H", 0.3333, 0.5, 0.2458], ["H", 0.5, 0.8333, 0.2458], ["H", 0.6667, 0.6667, 0.2458], ["H", 0.6667, 0.1667, 0.2458], ["H", 0.8333, 0.5, 0.2458], ["H", 0.0, 0.8333, 0.2458], ["H", 1.0, 0.3333, 0.2458], ["O", 0.2336, 0.9915, 0.7842], ["O", 0.0255, 0.5339, 0.9069], ["O", 0.6648, 0.4938, 0.9769], ["La", 0.3365, 0.8182, 0.6418], ["O", 0.2905, 0.1357, 0.6109], ["O", 0.9869, 0.9405, 0.8406], ["La", 0.8596, 0.5423, 0.7611], ["O", 0.1598, 0.8319, 0.961], ["O", 0.4271, 0.3843, 0.9139], ["La", 0.2256, 0.1649, 0.9355], ["Sr", 0.4922, 0.0827, 0.8688], ["La", 0.6899, 0.6521, 0.6378], ["O", 0.7186, 0.5641, 0.7954], ["O", 0.3008, 0.6338, 0.9625], ["La", 0.1173, 0.1186, 0.7626], ["O", 0.1014, 0.3156, 0.7459], ["O", 0.4873, 0.2465, 0.8236], ["O", 0.2343, 0.3484, 0.9628], ["O", 0.756, 0.0181, 0.72], ["La", 0.5778, 0.7747, 0.8701], ["O", 0.8735, 0.6652, 0.7223], ["O", 0.0744, 0.9968, 0.7199], ["O", 0.0009, 0.0062, 0.9575], ["O", 0.6873, 0.2928, 0.7653], ["O", 0.0737, 0.2475, 0.9109], ["Sr", 0.7857, 0.9959, 0.9382], ["La", 0.8259, 0.857, 0.7119], ["O", 0.7874, 0.9647, 0.8842], ["La", 0.2558, 0.3718, 0.8783], ["O", 0.8413, 0.594, 0.6611], ["O", 0.4941, 0.925, 0.7711], ["O", 0.8696, 0.0044, 0.7771], ["O", 0.5865, 0.7082, 0.7328], ["O", 0.7187, 0.3516, 0.6088], ["Sr", 0.8767, 0.3057, 0.8806], ["O", 0.1637, 0.5762, 0.6562], ["La", 0.4877, 0.4598, 0.8112], ["Sr", 0.6357, 0.2494, 0.9478], ["La", 0.6253, 0.8151, 0.7781], ["La", 0.132, 0.4207, 0.8077], ["O", 0.2304, 0.1396, 0.8773], ["O", 0.0496, 0.2944, 0.8481], ["O", 0.2374, 0.348, 0.6797], ["O", 0.8135, 0.48, 0.8517], ["O", 0.3314, 0.5835, 0.9038], ["O", 0.4433, 0.8663, 0.8877], ["Sr", 0.353, 0.8434, 0.9368], ["La", 0.2353, 0.0854, 0.83], ["O", 0.503, 0.5218, 0.8562], ["O", 0.2653, 0.8905, 0.84], ["La", 0.9691, 0.6858, 0.9332], ["O", 0.1001, 0.3647, 0.6066], ["O", 0.6363, 0.7766, 0.9616], ["O", 0.0405, 0.6263, 0.7928], ["La", 0.7265, 0.3177, 0.8164], ["Sr", 0.9114, 0.6981, 0.8267], ["La", 0.9479, 0.5108, 0.6324], ["La", 0.844, 0.1994, 0.7517], ["O", 0.2621, 0.6345, 0.7179], ["O", 0.3769, 0.0175, 0.7198], ["O", 0.9707, 0.0325, 0.6097], ["La", 0.7428, 0.0033, 0.6417], ["O", 0.4915, 0.4683, 0.6129], ["Sr", 0.1421, 0.8126, 0.7115], ["O", 0.3926, 0.1828, 0.9639], ["La", 0.4516, 0.5623, 0.9421], ["O", 0.9031, 0.4119, 0.7255], ["O", 0.67, 0.8239, 0.6112], ["O", 0.6483, 0.835, 0.8256], ["O", 0.2236, 0.945, 0.6661], ["O", 0.5439, 0.0095, 0.9613], ["La", 0.3624, 0.5043, 0.7388], ["O", 0.8702, 0.3534, 0.6665], ["O", 0.3995, 0.5815, 0.7826], ["O", 0.235, 0.2731, 0.8037], ["La", 0.8566, 0.0676, 0.8287], ["O", 0.1253, 0.836, 0.9017], ["La", 0.2988, 0.1675, 0.6969], ["La", 0.7525, 0.4303, 0.6945], ["O", 0.5244, 0.3058, 0.6739], ["O", 0.8596, 0.682, 0.6093], ["La", 0.9913, 0.9493, 0.8865], ["La", 0.2097, 0.7032, 0.8762], ["La", 0.0593, 0.9204, 0.6344], ["O", 0.1544, 0.7987, 0.6106], ["O", 0.8973, 0.2661, 0.7978], ["La", 0.2761, 0.4517, 0.6362], ["O", 0.5467, 0.8853, 0.6647], ["O", 0.8535, 0.2149, 0.9599], ["O", 0.5163, 0.0203, 0.6126], ["O", 0.958, 0.5166, 0.9649], ["La", 0.4492, 0.1195, 0.761], ["La", 0.0869, 0.4306, 0.6979], ["La", 0.5055, 0.2269, 0.6309], ["O", 0.707, 0.1467, 0.8448], ["La", 0.2786, 0.7911, 0.8011], ["O", 0.6522, 0.2691, 0.9002], ["La", 0.0744, 0.415, 0.9418], ["La", 0.6473, 0.4683, 0.8852], ["O", 0.3548, 0.2677, 0.7402], ["Sr", 0.4991, 0.8741, 0.7147], ["O", 0.3497, 0.6644, 0.6108], ["O", 0.8318, 0.8725, 0.6621], ["O", 0.7936, 0.694, 0.9005], ["O", 0.2506, 0.6189, 0.8351]]}, "definitions": "The barrier for holes is the channel's valence edge less the insulator's, and that for electrons is the insulator's conduction edge less the channel's. By our own rule, the glass's valence edge passes over one filled level for every 20 anions, which in oxides usually puts it 0.2 to 0.7 eV under the highest, and with nitrogen can put it further. Its conduction edge passes over up to as many empty levels that are spread over fewer than ten atoms.", "run_times": ["r²SCAN and HSE06 on the channel's crystal (4 atoms): 11 s on 16 vCPUs (Intel Xeon).", "melt, quench and vibrations of the glass with PET-MAD, 6 runs (96 atoms): 636 to 1,810 s each on 4 vCPUs (AMD EPYC, Intel Xeon).", "r²SCAN relaxation of the glass in the DFT code, 6 runs (96 atoms): 175 to 1,143 s each on 16 vCPUs (Intel Xeon).", "levels of the glass in the DFT code, once with HSE06 and twice with dielectric-dependent PBE0, 6 runs (96 atoms): 514 to 843 s each on 16 vCPUs (Intel Xeon).", "melt and quench of the insulator on the channel with PET-MAD, 10 runs (273 atoms): 1,053 to 2,240 s each on 16 vCPUs (AMD EPYC).", "r²SCAN relaxation of the stack in the DFT code, 10 runs (363 atoms): 537 to 1,832 s each on 16 vCPUs (AMD EPYC, Intel Xeon)."]}